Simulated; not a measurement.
{"compound": "Ga2(tBu-dad)2H2", "formula": "C20H42Ga2N4", "g_per_mol": 478.0, "ligands_with_charges_guessed_from_their_bond_lengths": {"tBu-dad": "CC(C)(C)N=CC=NC(C)(C)C, bound by 2 N to 2 metal atoms", "H": "bound by 1 H"}, "crystal": "The start is a measured structure (at 143 K, Schmidt et al., 2000, doi:10.1039/a909198j; COD 7009189). Some of its sites were disordered, and only one of each was kept. As it's used here, it's in P2_1/c and is made of molecules, with 2 C20H42Ga2N4 in a primitive cell.", "method": "Plane-wave PAW DFT in VASP 6.6.1, at 520 eV, without spin–orbit coupling. rev-vdW-DF2 relaxed the crystal, with its cell and in its starting symmetry unless a mode at Γ proved clearly unstable, and the free molecule. r²SCAN-D4, r²SCAN+rVV10 and, in all but the dearest crystals, PBE0-D4 are single points on those structures. The compound is taken to stay this crystal and to evaporate whole: melting, other crystal forms, the loss of a ligand and decomposition weren't calculated, so a value doesn't show that it can be sublimed. Each molecule is in a cube that keeps it over 9 Å from its images, with a dipole correction. The crystal's k-mesh is 2×2×2 for its energies, in a primitive cell of 9.7×9.9×12.2 Å, and repeats over at least 10.5 Å for its relaxation. PBE0's exact exchange is cut off at 7 Å in both phases. No other size of molecule was tried in the vapour. Its vibrations weren't calculated, so it has no vapour pressure, and the crystal's stability is untested.", "known_errors": ["In a check against measurements, rev-vdW-DF2 met our marks for enthalpies and temperatures, but missed our mark for changes between like compounds. They're mostly halides, carbonyls, cyclopentadienyls and β-diketonates, with no amide or alkoxide. Some vibrations, single points and gases' shapes were redone after its first scores.", "On 69 measured crystals the enthalpy's mean error was 13% in rev-vdW-DF2, 13% in r²SCAN-D4, 19% in r²SCAN+rVV10 and 11% in PBE0-D4, with biases of +8%, +3%, +17% and +3%. Part of that is the measurements', as two of one compound differ by 13% on average, in the 39 that have several. In rev-vdW-DF2 the change between 92 like pairs was off by 14 kJ/mol (81% of its mean size), with the right sign in 40 of the 53 changes of 10 kJ/mol or more.", "On 29, the kelvins at which a measured pressure is reached were off by 8%, 12%, 8% and 12%, in that order of methods, and the pressures by a mean 1.0, 1.6, 1.0 and 1.7 powers of ten. For the 16 metal-organics, hypothetical packings included, log10 of the calculated pressure over the measured one averaged +1.2, +1.9, +0.1 and +2.4, and 9 M(acac)3's entropies of sublimation were 12 to 20% too high, which r²SCAN+rVV10's high enthalpies offset.", "Hypothetical packings were off by 24% in 25 enthalpies and 15% in 6 temperatures, in rev-vdW-DF2. The worst temperature, ZrBr4's, was off by -44%.", "A second DFT program, our DFT code, repeated 44 early crystals' static energies on the same structures. It differed by a mean 1.5% in r²SCAN+rVV10, but was always lower in rev-vdW-DF2: by 4 to 7% for compounds with carbon, and by up to 18% for halides.", "In small crystals, 680 eV (six tested) or finer grids (five) moved the static energies by 0.6% at most. Another 3 Å on the least vacuum and the mesh's least repeat (eleven) moved them by up to 0.3%, or 2% in SbI3. A larger cell for the vibrations moved six crystals' entropies by up to 1.6%, and their lowest optical modes by up to 7%, but in 39 whose first cell had forces of over 0.04 eV/Å it moved the entropy by up to 6%, and in 17 of those a low mode by 10 to 58%. ", "For a random 30 early molecules of over 35 atoms, a longer search of the gas's shapes, from another seed, gained at most 0.6 kJ/mol (0.3% of the static energy). "], "spin": {"net_unpaired_electrons": "0", "about": "No other spin of the crystal's own molecule was calculated. The monomer's spin was chosen separately."}, "sublimation": [{"change": "Ga2(tBu-dad)2H2, crystal → Ga2(tBu-dad)2H2, gas", "static_energy_kJ_per_mol": {"rev-vdW-DF2": 133.8, "r²SCAN-D4": 120.6, "r²SCAN+rVV10": 138.1, "PBE0-D4": 115.7, "range": "22.4 kJ/mol, 18% of their mean size"}, "enthalpy_at_298_K_kJ_per_mol_guessed_as_2RT_less": {"rev-vdW-DF2": 128.9, "r²SCAN-D4": 115.6, "r²SCAN+rVV10": 133.1, "PBE0-D4": 110.8, "range": "22.3 kJ/mol, 18% of their mean size"}}, {"change": "1/2 Ga2(tBu-dad)2H2, crystal → GaC10H21N2 (the monomer), gas", "static_energy_kJ_per_mol": {"rev-vdW-DF2": 120.1, "r²SCAN-D4": 123.7, "r²SCAN+rVV10": 134.6, "PBE0-D4": 127.2, "range": "14.5 kJ/mol, 11% of their mean size"}, "enthalpy_at_298_K_kJ_per_mol_guessed_as_2RT_less": {"rev-vdW-DF2": 115.1, "r²SCAN-D4": 118.8, "r²SCAN+rVV10": 129.7, "PBE0-D4": 122.2, "range": "14.6 kJ/mol, 12% of their mean size"}}], "parts_of_the_first_static_energy_kJ_per_mol": {"parting_the_rigid_molecules_in_rev-vdW-DF2": 136.1, "their_relaxing_in_the_gas_in_rev-vdW-DF2": -2.2, "the_D4_term_of_r²SCAN-D4": 89.3, "the_D4_term_of_PBE0-D4": 135.6}, "in_rev-vdW-DF2": {"mean_bonds_Å": {"measured": {"Ga–N": 1.964}, "relaxed_crystal": {"Ga–N": 1.997}, "gas": {"Ga–N": 1.997}}, "crystal": {"density_g_per_cm3": 1.359, "short_contacts_between_molecules_Å": {"H···H": 2.21, "C···H": 2.88, "C···C": 3.7}, "space_group": "P2_1/c", "hall_symbol": "-P 2ybc", "cell_Å_and_degrees": [9.93, 9.714, 14.739, 90.0, 124.751, 90.0], "fractional_sites": "Ga 0.5125 0.3601 0.9648; N 0.7184 0.2876 0.0832; N 0.4757 0.4416 0.0764; C 0.7472 0.3398 0.1797; C 0.6341 0.4179 0.1800; C 0.7994 0.0468 0.1468; C 0.9972 0.2103 0.1478; C 0.7517 0.1273 0.9697; C 0.3623 0.2373 0.1124; C 0.3194 0.4739 0.1606; C 0.1750 0.4030 0.9627; C 0.8160 0.1696 0.0878; C 0.3334 0.3894 0.0785; H 0.8658 0.3200 0.2579; H 0.6585 0.4650 0.2552; H 0.6694 0.0178 0.1049; H 0.8484 0.0723 0.2332; H 0.8674 0.9567 0.1472; H 0.0482 0.2513 0.2310; H 0.0106 0.2900 0.1002; H 0.0725 0.1205 0.1576; H 0.6232 0.0927 0.9243; H 0.8257 0.0419 0.9708; H 0.7587 0.2136 0.9239; H 0.3724 0.1755 0.0537; H 0.2589 0.1970 0.1128; H 0.4755 0.2234 0.1955; H 0.4304 0.4658 0.2452; H 0.2160 0.4367 0.1620; H 0.2978 0.5836 0.1369; H 0.1807 0.3404 0.9027; H 0.1526 0.5106 0.9343; H 0.0703 0.3666 0.9634; H 0.3847 0.2743 0.8620"}, "gas": {"Ga2(tBu-dad)2H2": {"search": "The learned potential OrbMol-v2 relaxed 24 shaken starts, with any groups turned, and no other isomer tried. DFT relaxed the shape that it has in the crystal's start, and the potential's lowest. They ended within 0.3 kJ/mol.", "ligand_atoms_at_bonding_distance": "Ga has 1 H and 3 N (×2)", "dipole_D": 0.0, "structure_Å": "Ga -0.178 -1.191 0.858; Ga 0.178 1.191 -0.858; N -1.872 -0.975 1.722; N 1.872 0.975 -1.722; N -0.971 -0.498 -0.884; N 0.971 0.498 0.884; C -2.695 -0.340 0.817; C 2.695 0.340 -0.817; C -2.287 -0.057 -0.445; C 2.287 0.057 0.445; C -3.121 -3.037 2.276; C -3.497 -0.931 3.602; C -1.329 -2.144 3.789; C 3.121 3.037 -2.276; C 3.497 0.931 -3.602; C 1.329 2.144 -3.789; C -1.901 -2.642 -1.743; C -1.627 -0.680 -3.289; C 0.385 -1.897 -2.425; C 1.901 2.642 1.743; C 1.627 0.680 3.289; C -0.385 1.897 2.425; C -2.458 -1.760 2.827; C 2.458 1.760 -2.827; C -1.031 -1.425 -2.087; C 1.031 1.425 2.087; H -3.691 -0.016 1.138; H 3.691 0.016 -1.138; H -2.900 0.530 -1.130; H 2.900 -0.530 1.130; H -2.374 -3.665 1.765; H -3.904 -2.778 1.546; H -3.581 -3.631 3.082; H -4.389 -0.709 2.997; H -3.059 0.021 3.940; H -3.837 -1.491 4.488; H -0.544 -2.717 3.270; H -1.717 -2.770 4.607; H -0.873 -1.244 4.232; H 2.374 3.665 -1.765; H 3.904 2.778 -1.546; H 3.581 3.631 -3.082; H 4.389 0.709 -2.997; H 3.059 -0.021 -3.940; H 3.837 1.491 -4.488; H 0.544 2.717 -3.270; H 1.717 2.770 -4.607; H 0.873 1.244 -4.232; H -1.450 -3.226 -0.925; H -1.989 -3.301 -2.621; H -2.910 -2.333 -1.434; H -2.675 -0.397 -3.115; H -1.600 -1.324 -4.182; H -1.051 0.232 -3.512; H 0.841 -2.426 -1.573; H 1.035 -1.051 -2.689; H 0.347 -2.596 -3.275; H 1.450 3.226 0.925; H 1.989 3.301 2.621; H 2.910 2.333 1.434; H 2.675 0.397 3.115; H 1.600 1.324 4.182; H 1.051 -0.232 3.512; H -0.841 2.426 1.573; H -1.035 1.051 2.689; H -0.347 2.596 3.275; H 0.688 -2.474 0.970; H -0.688 2.474 -0.970"}, "GaC10H21N2 (the monomer)": {"search": "The learned potential OrbMol-v2 relaxed 24 shaken starts, with its groups turned and its ligands swung about the metal. DFT relaxed the shape that it has in the crystal's start, and the potential's lowest. They ended within 0.3 kJ/mol.", "net_unpaired_electrons": 0, "ligand_atoms_at_bonding_distance": "Ga has 1 H and 2 N", "dipole_D": 0.26, "structure_Å": "Ga 0.254 0.752 -0.608; N -0.906 0.556 0.827; N 0.747 -1.029 -0.446; C -0.825 -0.756 1.275; C 0.036 -1.582 0.612; C -1.416 1.682 2.964; C -3.266 1.025 1.378; C -1.684 2.865 0.778; C 2.812 -2.372 -0.291; C 0.962 -3.029 -1.876; C 2.321 -0.974 -2.305; C -1.811 1.515 1.486; C 1.698 -1.850 -1.215; H -1.427 -1.092 2.118; H 0.174 -2.627 0.885; H 0.640 1.897 -1.532; H -0.375 2.032 3.041; H -1.497 0.730 3.510; H -2.072 2.414 3.459; H -3.400 0.055 1.879; H -3.549 0.906 0.321; H -3.953 1.747 1.848; H -0.651 3.244 0.840; H -2.347 3.607 1.245; H -1.963 2.778 -0.284; H 3.339 -1.529 0.182; H 3.541 -2.967 -0.862; H 2.404 -3.010 0.507; H 0.500 -3.685 -1.124; H 1.661 -3.635 -2.474; H 0.165 -2.655 -2.538; H 2.859 -0.121 -1.862; H 1.547 -0.586 -2.986; H 3.039 -1.557 -2.901"}}}, "run_times": ["r²SCAN single point on a molecule, to choose its spin, in VASP (68 atoms): 68 s on 32 vCPUs (AMD EPYC).", "rev-vdW-DF2 relaxation of a crystal and its cell in VASP (136 atoms): 819 s on 16 vCPUs (AMD EPYC).", "single points on a crystal, up to r²SCAN+rVV10, in VASP (136 atoms): 562 s on 16 vCPUs (AMD EPYC).", "single points on a crystal, up to PBE0, in VASP (136 atoms): 4,271 s on 16 vCPUs (Intel Xeon).", "rev-vdW-DF2 single point on a molecule in its crystal's shape, in VASP (68 atoms): 129 s on 32 vCPUs (Intel Xeon).", "a search of a molecule's shapes, with the learned potential OrbMol-v2, 3 runs (34 to 68 atoms): 51 to 154 s each on 8 vCPUs (Intel Xeon).", "rev-vdW-DF2 relaxation of a molecule in VASP, 2 runs (68 atoms): 1,119 to 5,492 s each on 32 vCPUs (AMD EPYC, Intel Xeon).", "single points on a molecule, up to r²SCAN+rVV10, in VASP (68 atoms): 1,115 s on 32 vCPUs (Intel Xeon).", "single points on a molecule, up to PBE0, in VASP (68 atoms): 468 s on 32 vCPUs (AMD EPYC).", "r²SCAN single point on a molecule, to choose its spin, in VASP (34 atoms): 88 s on 16 vCPUs (AMD EPYC).", "rev-vdW-DF2 relaxation of a molecule in VASP, 2 runs (34 atoms): 415 to 714 s each on 16 vCPUs (AMD EPYC, Intel Xeon).", "single points on a molecule, up to r²SCAN+rVV10, in VASP (34 atoms): 259 s on 16 vCPUs (AMD EPYC).", "single points on a molecule, up to PBE0, in VASP (34 atoms): 126 s on 16 vCPUs (AMD EPYC)."]}